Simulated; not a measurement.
{"formula": "SrMgGaSn2", "space_group": "I-4m2", "property": "optical response and colour of a metal", "method": {"name": "r²SCAN", "program": "dft", "known_error": "In our tests on 21 metals, its reflectance near 633 nm missed the measured one by 4 percentage points in the median, but by 19 to 28 in copper, TiN and AuAl₂, and in an earlier test by 38 in VN."}, "notes": ["The spectrum is that of independent particles, without local fields or spin–orbit coupling. The free electrons' damping isn't calculated, but taken as 0.1 eV. The transitions between bands are smeared by 0.1 eV, and their lifetimes, which would smooth peaks and dips, are left out.", "A reflectance is a flat surface's at normal incidence, and the colour is that of its mirror reflection in daylight. They and ε are means over polarisations. The film is free-standing and has that mean ε, and the sunlight is AM1.5G. The sphere is far smaller than the wavelength, and a value for a range is a mean over photon energy. The dip is the lowest clear local minimum from 390 to 750 nm, and its place is only rough.", "The lowest plasmon is taken as the first energy at which ε₁ rises through zero with an ε₂ under 2, or under 5 if that zero is sharp. The strongest peak of energy loss can lie far higher. Over 8 eV ε₁ often grazes zero, so the plasmon can be many eV wide, and another zero could have counted. Its energy hasn't been tested against measurement."], "structure": {"cell": {"a": 4.53, "c": 13.26}, "sites": [["Sr", "2a", 0, 0, 0], ["Mg", "2c", 0, 0.5, 0.25], ["Ga", "2d", 0, 0.5, 0.75], ["Sn", "4e", 0, 0, 0.3841]], "relaxed_in": "r²SCAN", "starting_structure": "a calculated one from the Alexandria database"}, "values": {"unscreened_plasma_energy_of_free_electrons_eV": 4.47, "least_unscreened_plasma_energy_over_polarisations_eV": 3.61, "polarisation_of_plasmon_and_onset": "along c", "lowest_plasmon_eV": 12.11, "interband_onset_eV": null, "reflectance_percent": {"450 nm": 55, "550 nm": 54, "633 nm": 54, "650 nm": 53}, "permittivity_at_633_nm": {"ε1": 2.2, "ε2": 24}, "dip_in_reflectance": {"wavelength_nm": 450, "reflectance_percent": 54}, "interband_ε2": {"0.5 eV": 19, "0.75 eV": 16, "1 eV": 21, "1.25 eV": 22, "1.5 eV": 22, "2 eV": 23, "3 eV": 19, "5 eV": 5.2}, "colour_CIELAB": {"L*": 79, "a*": -2, "b*": -1, "C*": 2}, "sunlight_absorbed_by_an_opaque_piece_percent": 44, "daylight_through_a_10_nm_film_percent": 20, "width_of_hyperbolic_range_eV": 0.0, "absorption_of_a_small_sphere_in_water_um2_per_um3": {"400 to 700 nm": 11, "700 to 1350 nm": 5.3}, "mean_interband_ε2_from_800_to_2500_nm": 20}, "ground_state": {"method": "r²SCAN", "program": "dft", "energy_above_hull_meV_per_atom": 85, "magnetic_order": "none"}, "notes_on_the_results": {"notes": ["The free electrons' plasma energy is 4.47 eV (3.6 across c and 5.8 along c). The plasmon is given for light polarised along c, where the crystal conducts best. That polarisation's ε₁ first rises through zero at 1.41 eV, but with an ε₂ of 27 that is too damped to count as a plasmon. The lowest zero that is sharp, or has little loss, is the plasmon at 12.11 eV.", "Up to 8 eV, the mean ε₂ of the transitions between bands has a local peak of 25 at 1.7 eV. For light polarised along c, the ε₂ of the transitions between bands is already over 1 at 0.3 eV, the lowest energy that is looked at, so no onset is given. A clear window, in which it stays under 1 just above the plasmon, is looked for only where the plasmon lies under 5 eV.", "At 633 nm, by axis, ε is 7.3 + 18i across c and −8.1 + 36i along c. Depending on the polarisation, it reflects 48% across c and 67% along c, a contrast of 19 points.", "The absorption of a small sphere of it in water has no strong, clear peak between 0.5 and 5 eV, but rises to 81 μm² per μm³ by 5 eV. The sphere's plasmon needs ε₁ near −3.5 and a small ε₂.", "From 1.73 eV to 3.03 eV, ε₁ is negative for one polarisation and positive for another, and that is the widest of several such stretches. But to count as hyperbolic it has to be larger in size than ε₂ in both, and no such range is 0.05 eV wide. Within that stretch it comes nearest at 2.30 eV, where ε is 8.7 + 21i across c and −12 + 29i along c."]}, "run_times": {"this_property": ["r²SCAN single point with independent-particle optics (5 atoms, 512 k-points, 74 bands, k·p interpolation between the k-points): 50 s on 4 vCPUs (AMD EPYC)."]}}